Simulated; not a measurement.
{"formula": "TlMnF6", "space_group": "P-1", "property": "altermagnetism and spin splitting", "method": {"name": "r²SCAN+U (U = 1.7 eV on Mn)", "program": "dft", "known_error": "Its classing of a given order agreed with a second analysis for all 137 antiferromagnets in our tests, so it is as sure as the calculated order and structure."}, "notes": ["In the calculated order, spins are opposed in all of the Mn–Mn pairs at 5.07 Å and in none at 5.15 Å. The real crystal's pattern can be another.", "The values leave out spin–orbit coupling.", "The remaining notes are on the crystal's structure and ground state.", "In our tests on five chlorides and bromides, the gap in r²SCAN with a U was up to 1.5 eV too narrow. We have tested no fluoride, whose gap may be several eV too narrow.", "r²SCAN+U can choose the wrong magnetic order, or give one to a crystal that really has none."], "values": {"is_altermagnet": false, "largest_spin_moment_within_a_sphere_μB": 3.29}, "structure": {"cell": {"a": 5.066, "b": 5.15, "c": 5.579, "alpha": 65.61, "beta": 63.41, "gamma": 62.55}, "sites": [["Tl", "1a", 0, 0, 0], ["Mn", "1h", 0.5, 0.5, 0.5], ["F", "2i", 0.1334, 0.4138, 0.7327], ["F", "2i", 0.2565, 0.8905, 0.2524], ["F", "2i", 0.4257, 0.7273, 0.7242]], "relaxed_in": "r²SCAN+U (U = 1.7 eV on Mn)", "starting_structure": "a calculated one from the Alexandria database"}, "ground_state": {"method": "r²SCAN+U", "program": "dft", "energy_above_hull_meV_per_atom": 24, "magnetic_order": "antiferromagnetic"}, "notes_on_the_results": {"notes": ["It isn't an altermagnet, since a translation takes one spin's atoms to the other's, which makes the two spins' bands the same at every k-point. None of the orders that were searched is one."]}}